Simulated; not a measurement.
{"series": "Ions by the loss of CO from RuH2(CO)ₙ, in the gas", "what_changes": "the number of CO ligands, n", "about": "These values are gathered from the members' own records, and the series may have further members that aren't given here. A pair of members is compared in the methods that have both. The methods disagree on it if two put it in opposite orders, each by more than any stated margin, and it's otherwise too close to tell if one is within that margin. Signs are counted likewise. A percentage is null where the mean size is within the margin. Agreement between methods doesn't show that they're right.", "quantities": [{"quantity": "the threshold at 0 K of dissociative ionisation, in eV", "methods_and_checks": ["A threshold is the least energy that an electron has to bring for the parts at rest, with no barrier or resonance calculated, and a negative one means that the step gives out energy. Single points in PySCF, in a triple-zeta basis with diffuse functions (quadruple zeta for CCSD(T)), on ωB97X-D3(BJ) structures, with a shared spin–orbit shift and, unless the value is vertical, zero-point energy. A member may never have been made. Each ion has the lowest form that any start reached. Other isomers weren't searched for, and may lie lower. The check that follows covers only the members that are marked as within it. On 16 measured thresholds of dissociative ionisation (of halomethanes, three hydrides and three carbonyls), ωB97M-V is off by a mean of 0.25 eV (2.1%), which passes the limit of 3% that was set beforehand, as do its trends."], "members": [{"member": "e⁻ + RuH2(CO) → RuH2⁺ (rearranged) + CO + 2 e⁻", "note": "RuH2⁺ has 1 new H–H contact at a bonding distance (0.82 Å). So this value isn't comparable with an intact ion's. ωB97M-V is 0.42 eV from CCSD(T) for this value, so the main value is unsure. CCSD(T) is unsure, since its triples move it by 0.78 eV for this value.", "ωB97M-V": 9.51, "PBE0-D3(BJ)": 9.99, "r²SCAN-D4": 10.52, "B2GP-PLYP-D3(BJ)": 10.07, "CCSD(T)": 9.94}, {"member": "e⁻ + RuH2(CO)2 → RuH2(CO)⁺ (rearranged) + CO + 2 e⁻", "note": "RuH2(CO)⁺ has 1 new H–H contact at a bonding distance (0.91 Å). So this value isn't comparable with an intact ion's. ωB97M-V is 0.39 eV from CCSD(T) for this value, so the main value is unsure. The quartet of RuH2(CO)⁺ lies too close to its doublet to be sure of its spin.", "ωB97M-V": 9.53, "PBE0-D3(BJ)": 9.93, "r²SCAN-D4": 10.25, "B2GP-PLYP-D3(BJ)": 10.09, "CCSD(T)": 9.92}, {"member": "e⁻ + RuH2(CO)3 → RuH2(CO)2⁺ (rearranged) + CO + 2 e⁻", "note": "RuH2(CO)2⁺ has 1 new H–H contact at a bonding distance (0.93 Å). So this value isn't comparable with an intact ion's. ωB97M-V is 0.38 eV from CCSD(T) for this value, so the main value is unsure.", "ωB97M-V": 9.43, "PBE0-D3(BJ)": 9.87, "r²SCAN-D4": 10.2, "B2GP-PLYP-D3(BJ)": 10.05, "CCSD(T)": 9.81}, {"member": "e⁻ + RuH2(CO)4 → RuH2(CO)3⁺ (rearranged) + CO + 2 e⁻", "note": "RuH2(CO)3⁺ has 1 new H–H contact at a bonding distance (0.80 Å). So this value isn't comparable with an intact ion's. ωB97M-V lies 0.32 eV outside the other functionals' range for this value, so the main value is unsure. In smaller compounds of transition metals where it did so, CCSD(T) usually lay towards the others.", "ωB97M-V": 9.17, "PBE0-D3(BJ)": 9.49, "r²SCAN-D4": 9.78, "B2GP-PLYP-D3(BJ)": 9.65}], "agreement": {"margin": 0.05, "all methods": {"on_each_member's_sign": {"agree": 4, "disagree": 0}, "on_each_pair's_order": {"agree": 3, "disagree": 0, "too_close_to_tell": 3}}, "PBE0-D3(BJ) against ωB97M-V": {"on_each_member's_sign": {"agree": 4, "disagree": 0}, "on_each_pair's_order": {"agree": 5, "disagree": 0, "too_close_to_tell": 1}, "mean_difference": 0.41, "mean_absolute_difference_as_percent_of_the_mean_size": 4.4, "mean_absolute_difference_in_changes_between_members_as_percent_of_their_mean_size": 44.8}, "r²SCAN-D4 against ωB97M-V": {"on_each_member's_sign": {"agree": 4, "disagree": 0}, "on_each_pair's_order": {"agree": 4, "disagree": 0, "too_close_to_tell": 2}, "mean_difference": 0.777, "mean_absolute_difference_as_percent_of_the_mean_size": 8.3, "mean_absolute_difference_in_changes_between_members_as_percent_of_their_mean_size": 107.8}, "B2GP-PLYP-D3(BJ) against ωB97M-V": {"on_each_member's_sign": {"agree": 4, "disagree": 0}, "on_each_pair's_order": {"agree": 3, "disagree": 0, "too_close_to_tell": 3}, "mean_difference": 0.555, "mean_absolute_difference_as_percent_of_the_mean_size": 5.9, "mean_absolute_difference_in_changes_between_members_as_percent_of_their_mean_size": 36.2}, "CCSD(T) against ωB97M-V": {"on_each_member's_sign": {"agree": 3, "disagree": 0}, "on_each_pair's_order": {"agree": 2, "disagree": 0, "too_close_to_tell": 1}, "mean_difference": 0.4, "mean_absolute_difference_as_percent_of_the_mean_size": 4.2, "mean_absolute_difference_in_changes_between_members_as_percent_of_their_mean_size": 50.0}}}, {"quantity": "the threshold at 0 K of dissociative attachment, with the electron on what remains, in eV", "methods_and_checks": ["A threshold is the least energy that an electron has to bring for the parts at rest, with no barrier or resonance calculated, and a negative one means that the step gives out energy. Single points in PySCF, in a triple-zeta basis with diffuse functions (quadruple zeta for CCSD(T)), on ωB97X-D3(BJ) structures, with a shared spin–orbit shift and, unless the value is vertical, zero-point energy. A member may never have been made. Each ion has the lowest form that any start reached. Other isomers weren't searched for, and may lie lower. Thresholds of attachment aren't checked against measurements."], "members": [{"member": "e⁻ + RuH2(CO) → RuH2⁻ + CO", "ωB97M-V": 1.14, "PBE0-D3(BJ)": 1.67, "r²SCAN-D4": 1.98, "B2GP-PLYP-D3(BJ)": 1.74, "CCSD(T)": 1.45}, {"member": "e⁻ + RuH2(CO)2 → RuH2(CO)⁻ + CO", "ωB97M-V": 0.57, "PBE0-D3(BJ)": 0.8, "r²SCAN-D4": 0.88, "B2GP-PLYP-D3(BJ)": 0.71, "CCSD(T)": 0.57}, {"member": "e⁻ + RuH2(CO)3 → RuH2(CO)2⁻ + CO", "ωB97M-V": 0.07, "PBE0-D3(BJ)": 0.2, "r²SCAN-D4": 0.19, "B2GP-PLYP-D3(BJ)": 0.14, "CCSD(T)": 0.08}, {"member": "e⁻ + RuH2(CO)4 → RuH2(CO)3⁻ + CO", "ωB97M-V": -0.03, "PBE0-D3(BJ)": -0.08, "r²SCAN-D4": -0.17, "B2GP-PLYP-D3(BJ)": -0.09}], "agreement": {"margin": 0.05, "all methods": {"on_each_member's_sign": {"agree": 3, "disagree": 0, "too_close_to_tell": 1}, "on_each_pair's_order": {"agree": 6, "disagree": 0}}, "PBE0-D3(BJ) against ωB97M-V": {"on_each_member's_sign": {"agree": 3, "disagree": 0, "too_close_to_tell": 1}, "on_each_pair's_order": {"agree": 6, "disagree": 0}, "mean_difference": 0.21, "mean_absolute_difference_as_percent_of_the_mean_size": 51.9, "mean_absolute_difference_in_changes_between_members_as_percent_of_their_mean_size": 45.9}, "r²SCAN-D4 against ωB97M-V": {"on_each_member's_sign": {"agree": 3, "disagree": 0, "too_close_to_tell": 1}, "on_each_pair's_order": {"agree": 6, "disagree": 0}, "mean_difference": 0.283, "mean_absolute_difference_as_percent_of_the_mean_size": 77.9, "mean_absolute_difference_in_changes_between_members_as_percent_of_their_mean_size": 78.1}, "B2GP-PLYP-D3(BJ) against ωB97M-V": {"on_each_member's_sign": {"agree": 3, "disagree": 0, "too_close_to_tell": 1}, "on_each_pair's_order": {"agree": 6, "disagree": 0}, "mean_difference": 0.188, "mean_absolute_difference_as_percent_of_the_mean_size": 48.1, "mean_absolute_difference_in_changes_between_members_as_percent_of_their_mean_size": 51.1}, "CCSD(T) against ωB97M-V": {"on_each_member's_sign": {"agree": 3, "disagree": 0}, "on_each_pair's_order": {"agree": 3, "disagree": 0}, "mean_difference": 0.107, "mean_absolute_difference_as_percent_of_the_mean_size": 18.0, "mean_absolute_difference_in_changes_between_members_as_percent_of_their_mean_size": 29.0}}}]}